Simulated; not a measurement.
{"subject": "Segregation of In to the coincidence interface of Cu(111) with Ta-terminated WC-type TaN(0001)", "series": ["Guests at the coincidence interface of Cu(111) with Ta-terminated WC-type TaN(0001), in which the guest changes", "In at the interfaces of Cu (fcc), in which the other material or the faces that meet changes"], "method": "Plane-wave PAW r²SCAN, at a cutoff of 510 eV, with no spin–orbit coupling, zero-point energy or entropy. The periodic cell has 147 sites and one guest for every 0.66 nm² of the interface, 8.8 Å from its images. Its size is fixed, and its second interface, whose atoms are held, is 14.7 Å away across the Cu. The learned potential PET-MAD proposed forms at the interface from 19 starts. r²SCAN relaxed 6 of those forms, mostly the likeliest to be lowest. The perfect crystal, in a cell of 108 sites, was searched likewise. The starts had the guest both on sites and in holes, and an atom that it replaces goes to the perfect crystal. A guest beside a vacancy wasn't tried, and a large one may lie lower there. Nor was it tried on the sites of the TaN or inside that, where it may lie lower. Relaxations ran to 0.015 eV/Å, looser than the program's default, on 6 k-points with a Gaussian smearing of 0.25 eV. Each energy is a single point on 33 k-points, at a smearing of 0.15 eV, with a search for lower electronic states, extrapolated to no smearing. In those the program solves a few k-points and interpolates to the rest, which isn't its default, and the search's trials take a coarser mesh. The other cells' meshes are about as dense. The other methods are such single points on r²SCAN's lowest structures, scaled to their own volume of Cu: PBEsol (480 eV, lengths × 0.9964) and RPBE (480 eV, lengths × 1.0269). Neighbours are an element's atoms up to 1.25 times as far as its nearest. A segregation energy is a form's energy less that of the guest's lowest form in the perfect crystal, so a negative one means that the interface binds it. Whether the guest would dissolve or precipitate isn't tested.", "known_errors": "In our tests on 6 cases at interfaces, twice the area moved the lowest segregation energy by 0.04 eV on average (8% of the mean size, and at most 0.11 eV), and the change in the work of separation by 0.07 eV on average (8% of the mean size, and at most 0.18 eV). Harder searches on other potentials found a form over 0.05 eV lower, in the bulk or at the interface, in none of 20 random cases, and on the faces in 4 of 20. None of those tests had a compound wire or SiO2. ", "lab_check": "Too few measurements could be compared to pass or fail our segregation energies at interfaces. Against the only one, a loosely measured enthalpy at Al's interface with Al₂O₃, r²SCAN bound the guest too weakly, by 57% of the measured size.", "clean_interface": {"method": "r²SCAN", "surface_cells_of_wire_and_partner": [4, 3], "angle_between_their_shortest_lattice_vectors_deg": 30.0, "wire_strain_percent": 0, "partner_principal_strains_percent": [-0.6, -0.6], "wire_thickness_A": 14.7, "partner_thickness_A": 11.0, "wire_atoms_in_a_full_layer": 12, "wire_atoms_added_at_the_interface": 0, "wires_outer_layers": [{"atoms": 12, "spacing_from_the_partners_first_layer_A": 2.31}], "pairs_across_the_interface": {"Cu-N": {"shortest_A": 3.84}, "Cu-Ta": {"shortest_A": 2.54, "within_3.62_A": {"pairs_per_nm2": 54.2, "mean_A": 2.9}}}, "work_of_separation_J_m2": 3.86, "work_of_parting_one_layer_within_the_wire_J_m2": 3.1, "found_by": "learned potentials' searches over translations and the number of the wire's atoms, with the lowest forms relaxed in r²SCAN. The orientation and termination were chosen, and the interface was kept sharp."}, "in_the_perfect_crystal": [{"form": "in place of Cu", "r²SCAN": {"site_without_the_guest": {"neighbours": "12 Cu at a mean 2.53 Å", "Voronoi_volume_A3": 11.4}, "guest_to_neighbours_A": {"Cu": [2.61, 2.62, 2.62, 2.62, 2.62, 2.62, 2.62, 2.62, 2.62, 2.62, 2.62, 2.62]}, "guest_Voronoi_volume_A3": 12.7, "largest_move_of_the_host_A": 0.09, "guest_Bader_charge_e": 0.41, "guest_Hirshfeld_moment_muB": 0.0}, "PBEsol": {"guest_Hirshfeld_moment_muB": 0.0}, "RPBE": {"guest_Hirshfeld_moment_muB": 0.0}}], "at_the_interface": [{"form": "in place of Cu, 3.2 Å from the plane", "such_places_per_nm2": 13.55, "r²SCAN": {"site_without_the_guest": {"neighbours": "12 Cu at a mean 2.53 Å", "Voronoi_volume_A3": 11.5}, "guest_to_neighbours_A": {"Cu": [2.57, 2.58, 2.6, 2.6, 2.61, 2.61, 2.61, 2.64, 2.64, 2.65, 2.66, 2.7]}, "guest_Voronoi_volume_A3": 12.7, "largest_move_of_the_host_A": 0.15, "guest_Bader_charge_e": 0.4, "guest_Hirshfeld_moment_muB": 0.0, "segregation_energy_eV": -0.07}, "PBEsol": {"guest_Hirshfeld_moment_muB": 0.0}, "RPBE": {"guest_Hirshfeld_moment_muB": 0.0}}, {"form": "in place of Cu, 3.2 Å from the plane (the tightest site)", "such_places_per_nm2": 4.52, "r²SCAN": {"site_without_the_guest": {"neighbours": "12 Cu at a mean 2.53 Å", "Voronoi_volume_A3": 11.5}, "guest_to_neighbours_A": {"Cu": [2.57, 2.57, 2.57, 2.63, 2.63, 2.63, 2.63, 2.63, 2.63, 2.64, 2.64, 2.64]}, "guest_Voronoi_volume_A3": 12.7, "largest_move_of_the_host_A": 0.13, "guest_Bader_charge_e": 0.4, "guest_Hirshfeld_moment_muB": 0.0, "segregation_energy_eV": -0.05}}, {"form": "in place of Cu, 1.2 Å from the plane (the roomiest site)", "such_places_per_nm2": 13.55, "r²SCAN": {"site_without_the_guest": {"neighbours": "9 Cu at a mean 2.54 Å and 3 Ta at a mean 2.93 Å", "Voronoi_volume_A3": 12.6}, "guest_to_neighbours_A": {"Cu": [2.47, 2.54, 2.61, 2.64, 2.64, 2.65, 2.66, 2.67, 2.72], "Ta": [2.73, 3.12, 3.16]}, "guest_Voronoi_volume_A3": 13.9, "largest_move_of_the_host_A": 0.21, "guest_Bader_charge_e": 0.18, "guest_Hirshfeld_moment_muB": 0.0, "segregation_energy_eV": 0.06}}, {"form": "in place of Cu, 1.1 Å from the plane", "such_places_per_nm2": 4.52, "r²SCAN": {"site_without_the_guest": {"neighbours": "9 Cu at a mean 2.54 Å and 3 Ta at a mean 2.82 Å", "Voronoi_volume_A3": 12.3}, "guest_to_neighbours_A": {"Cu": [2.48, 2.48, 2.48, 2.62, 2.62, 2.62, 2.73, 2.73, 2.73], "Ta": [2.93, 2.93, 2.94]}, "guest_Voronoi_volume_A3": 13.5, "largest_move_of_the_host_A": 0.16, "guest_Bader_charge_e": 0.15, "guest_Hirshfeld_moment_muB": 0.0, "segregation_energy_eV": 0.07}}, {"form": "near a site of Cu, whose atom it has pushed into a hole, 1.2 Å from the plane", "such_places_per_nm2": 13.55, "r²SCAN": {"site_without_the_guest": {"neighbours": "9 Cu at a mean 2.54 Å and 3 Ta at a mean 2.93 Å", "Voronoi_volume_A3": 12.6}, "guest_off_that_site_A": 0.72, "guest_to_neighbours_A": {"Cu": [2.44, 2.44, 2.47, 2.51, 2.51, 2.6, 2.72, 2.88, 2.91], "Ta": [2.87, 2.98, 3.09]}, "guest_Voronoi_volume_A3": 13.5, "largest_move_of_the_host_but_for_the_pushed_atom_A": 0.88, "guest_Bader_charge_e": 0.22, "guest_Hirshfeld_moment_muB": 0.0, "segregation_energy_eV": 1.2}}, {"form": "interstitial, 1.2 Å from the plane", "such_places_per_nm2": 4.52, "r²SCAN": {"nearest_site_of_the_clean_cell_A": 1.47, "guest_to_neighbours_A": {"Cu": [2.41, 2.42, 2.42, 2.61, 2.61, 2.61, 2.62, 2.63, 2.63], "Ta": [2.97, 2.97, 2.97]}, "guest_Voronoi_volume_A3": 12.9, "largest_move_of_the_host_A": 0.97, "guest_Bader_charge_e": 0.2, "guest_Hirshfeld_moment_muB": 0.0, "segregation_energy_eV": 1.22}}], "lowest_form": {"segregation_energy_eV": {"r²SCAN": -0.07, "PBEsol": -0.08, "RPBE": -0.17}, "agreement": "The methods agree on the sign. In r²SCAN, PBEsol and RPBE the interface binds the guest. They span 0.10 eV, or 59% of the largest."}, "cohesion": {"method": "The cell is parted between its two materials by 13 Å of vacuum, with a dipole correction, and relaxed. The change in the work of separation is the guest's energy on the faces less that in its lowest form at the interface (Rice and Wang's measure), so a positive one strengthens it and a negative one embrittles it. This is ideal brittle parting, with no plasticity, and it matters only as far as the guest gathers there. r²SCAN relaxed 3 of the potential's forms on the faces. The two materials stay joined at the cell's second interface.", "lab_check": "This sort missed its lab check, of the sign of a guest's effect on adhesion. With the guest in the lowest form that counted on either face, r²SCAN (in some cases r²SCAN+rVV10) had the right sign in 12 of 13 cases where it lowers a measured adhesion, and in 6 of 11 where it raises one (3 of 11 before we found values on oxides' faces unsound, and stopped counting them). With the guest kept on the wire's face those were 9 of 13 and 9 of 11. Most of the measurements are loose, and a bare face can be far more reactive than a real one.", "doubts": ["Some of these results are doubtful; see the notes after them."], "with_the_guest_on_the_face_of_the_wire": {"form": "in place of Cu, 0.7 Å beyond the outermost plane of the face of Cu", "r²SCAN": {"site_without_the_guest": {"neighbours": "9 Cu at a mean 2.52 Å"}, "guest_off_that_site_A": 0.68, "guest_to_neighbours_A": {"Cu": [2.65, 2.65, 2.65, 2.65, 2.65, 2.65, 3.06, 3.06, 3.06]}, "largest_move_of_the_host_A": 0.06, "guest_Bader_charge_e": 0.33, "guest_Hirshfeld_moment_muB": 0.0, "change_in_work_function_eV": -0.12, "segregation_energy_eV": -1.24}, "PBEsol": {"guest_Hirshfeld_moment_muB": 0.0}, "RPBE": {"guest_Hirshfeld_moment_muB": 0.0}, "change_in_work_of_separation_eV_per_guest": {"r²SCAN": -1.17, "PBEsol": -1.13, "RPBE": -0.85}, "at_this_coverage": {"r²SCAN": {"J_m2": -0.28, "percent_of_the_clean_work": -7.3}}, "agreement": "The methods agree on the sign. In r²SCAN, PBEsol and RPBE it lowers the work of separation of the interface. They span 0.32 eV, or 27% of the largest."}, "with_the_guest_on_the_face_of_the_other_material": {"form": "added, 2.4 Å beyond the outermost plane of the face of TaN", "r²SCAN": {"guest_to_neighbours_A": {"Ta": [2.95, 2.96, 2.96]}, "largest_move_of_the_host_A": 0.03, "guest_Bader_charge_e": 0.02, "guest_Hirshfeld_moment_muB": 0.31, "change_in_work_function_eV": -0.5, "segregation_energy_eV": -1.15}, "PBEsol": {"guest_Hirshfeld_moment_muB": 0.0}, "RPBE": {"guest_Hirshfeld_moment_muB": 0.0}, "change_in_work_of_separation_eV_per_guest": {"r²SCAN": -1.07, "PBEsol": -0.79}, "at_this_coverage": {"r²SCAN": {"J_m2": -0.26, "percent_of_the_clean_work": -6.7}}}, "notes_on_the_results": {"doubts": ["In r²SCAN, on the faces, the cell without the guest is magnetic, which may be an artefact.", "The clean Cu parts more easily within itself, so this isn't where the joint would break, and its own atoms may also gain by staying on the other face."]}}, "structure": {"about": "The lowest form at the interface, relaxed in r²SCAN, in Å, from the guest outwards. The interface is normal to z.", "cell": [[7.585, 4.379, 0.0], [-7.585, 4.379, 0.0], [0.0, 0.0, 25.724]], "atoms": "In 0.00 0.00 0.00; Cu -1.28 2.22 -0.02; Cu 1.10 -0.84 2.17; Cu -2.60 -0.10 -0.04; Cu 1.37 2.21 -0.02; Cu -1.23 -2.30 -0.05; Cu -1.27 0.70 -2.17; Cu 2.61 -0.10 -0.05; Cu 1.32 -2.29 -0.02; Cu 1.34 0.70 -2.17; Cu -1.29 -0.84 2.16; Cu 0.04 -1.54 -2.17; Cu 0.11 1.65 2.13; Cu -2.41 1.24 2.04; Cu 2.60 1.23 2.04; Cu 0.04 2.85 -2.11; Cu -2.48 -1.52 -2.12; Cu 2.56 -1.52 -2.11; Cu 0.07 -3.13 2.04; Cu -2.48 -2.85 2.03; Cu 0.02 4.29 -0.03; Cu -3.73 2.14 -0.04; Cu -2.50 2.88 -2.12; Cu 3.81 2.13 -0.04; Cu -3.77 0.68 -2.12; Cu 2.64 -2.84 2.05; Cu 2.59 2.88 -2.11; Cu 3.80 -0.80 2.10; Cu 0.05 1.40 -4.19; Cu 3.84 0.68 -2.12; Cu -1.22 -0.79 -4.20; Ta -0.34 0.63 4.38; Cu 1.32 -0.79 -4.19; Cu -3.93 -0.81 2.07; Ta -0.34 -2.24 4.38; Ta 2.23 -0.80 4.40; Cu -5.05 -0.02 -0.03; Cu 5.06 -0.03 -0.03; Cu -2.50 1.41 -4.19; Cu 2.59 1.41 -4.19; Cu 0.05 -2.99 -4.19; Ta -2.84 -0.80 4.38; Ta 2.18 2.15 4.37; Cu -1.21 3.58 -4.17; Ta -2.87 2.15 4.37; Cu 1.32 3.58 -4.17; Cu -3.73 -0.78 -4.17; Ta -0.31 3.58 4.38; Cu 3.84 -0.78 -4.18; N 0.52 -0.80 5.85; N -2.02 0.67 5.84; N 0.51 2.12 5.84; Cu 0.07 -0.07 -6.25; Ta 4.72 0.64 4.37; Cu 6.15 -0.77 2.09; N -2.02 -2.26 5.84; N 3.04 0.67 5.85; Cu -6.27 -0.73 2.10; Cu -6.29 0.66 -2.11; Cu -5.02 1.40 -4.17; Cu -1.21 2.13 -6.24; Cu -2.47 -0.05 -6.24; Cu 1.32 2.13 -6.24; Cu 6.36 0.66 -2.11; Cu -1.21 -2.25 -6.24; Cu 5.11 1.40 -4.17; Cu 2.59 -0.05 -6.24; Cu 1.32 -2.25 -6.24; N 0.51 -3.71 5.84; N 3.04 -2.26 5.85; Ta -5.40 0.64 4.38; Ta -0.33 0.66 7.27; N -4.54 -0.80 5.84; Cu -3.75 2.13 -6.24; Cu 0.06 4.32 -6.23; Ta -0.33 -2.26 7.27; Ta 2.20 -0.80 7.27; Cu 3.86 2.13 -6.24; Ta -2.86 -0.80 7.27; Ta 2.20 2.12 7.27; Cu -4.99 -0.07 -6.23; Cu 5.12 -0.07 -6.23; Ta -2.86 2.12 7.27; Ta -0.33 3.58 7.27; N 5.57 -0.80 5.84; Cu -1.15 0.66 -8.30; Cu 1.34 0.67 -8.30; Cu 0.04 -1.56 -8.30; Ta 4.73 0.66 7.27; N 0.51 -0.80 8.71; Cu -2.47 -1.48 -8.30; Cu 0.06 2.89 -8.30; Cu 2.58 -1.48 -8.30; N -2.02 0.66 8.71; N 0.51 2.12 8.71; Ta -5.39 0.66 7.27; Cu -2.49 2.83 -8.29; Cu -3.72 0.67 -8.30; Cu 2.58 2.83 -8.29; Cu 3.91 0.66 -8.29; N -2.02 -2.26 8.71; N 3.04 0.66 8.71; N 0.51 -3.72 8.71; N 3.04 -2.26 8.71; N -4.55 -0.80 8.71; Ta -0.33 0.66 10.16; N 5.57 -0.80 8.71; Cu -6.21 0.66 -8.29; Ta -0.33 -2.26 10.16; Ta 2.19 -0.80 10.16; Cu 1.18 -0.79 -10.36; Cu 0.17 1.54 -10.36; Cu -1.18 -0.80 -10.40; Cu 6.39 0.66 -8.30; Ta -2.86 -0.80 10.16; Ta 2.19 2.12 10.16; Cu -2.36 1.24 -10.36; Ta -2.86 2.12 10.16; Ta -0.34 3.58 10.16; Cu 2.70 1.24 -10.36; Cu 0.17 -3.14 -10.36; Cu -2.35 -2.84 -10.36; Cu -1.35 3.59 -10.36; Cu 1.35 3.58 -10.40; Cu -3.88 -0.79 -10.36; Cu 3.88 -0.80 -10.40; Ta 4.72 0.66 10.16; Ta -5.39 0.66 10.16; Cu -4.88 1.54 -10.36; N 0.51 -0.80 11.58; N -2.02 0.67 11.58; N 0.50 2.12 11.58; N -2.02 -2.26 11.58; N 3.03 0.67 11.58; N 0.50 -3.71 11.58; N 3.03 -2.26 11.58; N -4.54 -0.80 11.58; Ta -0.35 0.64 -12.67; N 5.57 -0.80 11.58; Ta -0.35 -2.23 -12.67; Ta 2.22 -0.80 -12.67; Ta -2.84 -0.80 -12.67; Ta 2.18 2.15 -12.67; Ta -2.88 2.15 -12.67; Ta -0.31 3.58 -12.67; Ta 4.71 0.64 -12.67; Ta -5.41 0.64 -12.67"}, "run_times": ["relaxations with the learned potential PET-MAD, which propose the guest's sites, 3 runs (108 to 147 atoms): 173 to 320 s each on 16 vCPUs (AMD EPYC).", "r²SCAN relaxation, 4 runs (108 to 109 atoms): 95 to 346 s each on 8 vCPUs (AMD EPYC).", "r²SCAN single point, with a search for lower electronic states, in the DFT code, 5 runs (108 to 147 atoms): 36 to 220 s each on one H200.", "r²SCAN single point, with a search for lower electronic states, in the DFT code, 7 runs (108 to 148 atoms): 502 to 1,104 s each on 16 vCPUs (AMD EPYC).", "PBEsol stresses of the perfect crystal, for its lattice, in the DFT code (1 atoms): 4 s on 16 vCPUs (AMD EPYC).", "PBEsol single point, with a search for lower electronic states, in the DFT code, 5 runs (108 to 147 atoms): 22 to 85 s each on one H200.", "RPBE stresses of the perfect crystal, for its lattice, in the DFT code (1 atoms): 5 s on 16 vCPUs (AMD EPYC).", "RPBE single point, with a search for lower electronic states, in the DFT code, 4 runs (108 to 147 atoms): 25 to 91 s each on one H200.", "RPBE single point, with a search for lower electronic states, in the DFT code (108 atoms): 30 s on one H100.", "r²SCAN relaxation, in which at least one calculation stopped for want of memory, 10 runs: 350 to 1,288 s each on 8 vCPUs (AMD EPYC).", "r²SCAN relaxation, 10 runs (147 to 148 atoms): 199 to 774 s each on 16 vCPUs (AMD EPYC).", "r²SCAN relaxation, 4 runs (147 atoms): 17 to 29 s each on one H200.", "PBEsol single point, with a search for lower electronic states, in the DFT code, 2 runs (147 atoms): 542 to 569 s each on 16 vCPUs (AMD EPYC).", "RPBE single point, with a search for lower electronic states, in the DFT code, 2 runs (147 atoms): 588 to 888 s each on 16 vCPUs (AMD EPYC).", "r²SCAN relaxation (147 atoms): 27 s on one H100.", "r²SCAN single point, with a search for lower electronic states, in the DFT code, in which at least one calculation stopped for want of memory (147 atoms): 4,611 s on 16 vCPUs (AMD EPYC).", "r²SCAN single point, with a search for lower electronic states, in the DFT code (148 atoms): 3,315 s on 32 vCPUs (AMD EPYC).", "PBEsol single point, with a search for lower electronic states, in the DFT code (148 atoms): 2,520 s on 32 vCPUs (Intel Xeon).", "RPBE single point, with a search for lower electronic states, in the DFT code (148 atoms): 1,369 s on 32 vCPUs (AMD EPYC)."]}